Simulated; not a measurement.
{"film": "amorphous In–Zn oxide (In:Zn = 2:1)", "defect": "one added H", "method": "Plane-wave PAW DFT in VASP 6.6.1, with the potentials In_d, Ga_d_GW, Zn, O and H, at 450 eV, in a periodic amorphous cell of about 72 metal atoms, made self-consistent at the one k-point (¼, ¼, ¼). Each run begins with a rough one in PBEsol, which in a charged cell gives a BRMIX warning, as it starts from neutral atoms. Every run is a single point at a structure that r²SCAN relaxed in our DFT code, in a cell that a learned potential had quenched. A defect's structure is a minimum from a search about one site. It needn't be the lowest there, nor its charge the stable one. The cell has one defect for about 100 O, and a uniform background cancels any charge. Its O are matched to the perfect film's by the least movement, which also names any vacant site, and a distance from the defect is from the nearest of that site and its H. The O K edge is the absorption of X-rays by one O's 1s electron, in the dipole approximation, as the mean of three polarisations. The cell is made self-consistent, without spin, with a whole 1s electron or half of one taken from that O and from the cell, in the meta-GGA r²SCAN or LAK. With that density held, the empty levels are found at four special k-points. A line's energy is its level, plus the cost in total energy of the whole hole in the same functional, plus one constant for each method, which puts crystalline ZnO's highest peak at 537.6 eV, the median of seven published spectra, which span 1.1 eV. Lines are Gaussians, 1 eV wide at half height, and there are no vibrations or excitations of a second electron. Everything is for 528 to 548 eV. The edge is where the cross-section first reaches 0.25 Mb, the mean energy is weighted by it, and a peak is a maximum that stands out by 3% of the highest. An initial-state shift is the depth of r²SCAN's 1s level with no hole, less the mean in the perfect cell. For that, the levels of the half of the atoms that lie furthest from the defect are aligned with the perfect cell's. The O is the hydroxyl's, or at a vacancy the one within 4 Å whose level the vacancy changes most, up or down. It's compared with the O at the same site of the perfect film. A film's spectrum would be the mean over all its O. The initial-state shifts aren't corrected for the charged defect's periodic images or background. In, Ga and Zn count as bonded to O within 2.65, 2.35 and 2.5 Å, and to H within 2.45, 2.2 and 2.25, and H to O within 1.3.", "film's_making": "The film is modelled by 8 cubic, periodic and stoichiometric cells of 168 atoms, with no surface and no hydrogen of their own. A learned potential cooled each from a melt, at 30 K/ps from 1,900 to 700 K, at no pressure. Most compositions were cooled more slowly, but those like this one then tend to crystallise. r²SCAN relaxed the cells to zero pressure, though a cube keeps a shear stress of about 1 GPa, and aged them: it put a vacancy (neutral, and +2) or a proton at each O, or a hydride beside each metal atom, relaxed, undid that and relaxed again, and kept any form that was over 0.04 eV lower with no O–O or metal–metal bond. A wider search can still find lower ones. A sputtered or ALD film isn't made so, and its structure may differ.", "known_errors": "At three sites in r²SCAN with a whole hole, a 3×3×3 mesh in place of the four k-points changed the cross-section by 1% on average, and moved the edge and peaks by at most 0.1 eV, though a faint peak can come or go. No larger cell was tried, and no second code has repeated a spectrum.", "lab_check": "Six measured peaks of crystalline β-Ga₂O₃, In₂O₃ and Mg(OH)₂ were compared with our nearest ones. On the scale that we had fixed beforehand, from the highest peaks of ZnO and MgO, r²SCAN's with a whole hole were 1.0 eV off on average, or 30% of the peaks' spacing, which misses our bar of 15%. That matched different peaks of MgO, so after seeing the spectra we set the scale here on ZnO alone. On it the miss is 0.5 eV (15%) with a whole hole in either functional, which is no fresh test. Half a hole does as well on the oxides, but gives no separate first peak in the hydroxide. The heights weren't checked, and we found no measured spectrum of a film like these or of a defect.", "series": "O K edges: added H atoms in amorphous In–Zn oxide (In:Zn = 2:1)", "cell": {"name": "cell 2, site 166", "atoms_with_no_defect": "In48 Zn24 O96", "side_Å": 13.0, "film's_density_g/cm³": 6.48}, "charge": "+1", "hydrogen_is": "a hydroxyl", "atoms_within_4_Å_of_the_defect_or_described_below,_by_their_numbers_in_this_cell,_xyz_in_Å": "H 168: 0.00 0.00 0.00; O 105: -0.56 0.78 -0.17; O 166: 1.30 -1.69 -0.12; O 161: -1.03 -1.72 1.66; Zn 65: 1.68 -0.87 -1.89; In 37: -2.65 0.37 0.31; O 95: 2.51 1.12 0.31; In 25: -0.99 1.20 -2.39; O 149: 1.23 0.87 -2.47; Zn 51: 1.40 2.39 -1.02; In 22: -0.63 2.61 1.72; In 29: 0.96 -2.37 1.94; O 96: -2.15 1.22 2.13; O 152: 0.38 1.28 3.12; O 112: 0.44 -2.22 -2.61; In 8: -1.20 -0.34 3.22; In 11: 3.34 -0.98 0.44; O 101: 2.49 -0.96 2.41; O 78: -2.07 -0.63 -2.89; In 38: 2.40 1.16 2.44; In 35: 0.36 -3.50 -0.95; O 138: -3.04 1.42 -1.48; O 125: 0.73 3.63 0.46; O 92: -0.28 3.13 -2.08; O 97: -3.47 -1.40 -0.47; Zn 49: -2.65 -2.67 1.00", "about_this_form": ["A wider search in r²SCAN has since found a lower form at this site and charge."], "O": "atom 105", "is": "a hydroxyl's O", "neighbours_(and_how_many_O_each_metal_has)": "In at 2.18 Å (5 O), In at 2.30 Å (6 O), In at 2.63 Å (6 O); H at 0.978 Å", "from_the_defect_Å": 0.98, "in_the_perfect_film": "Zn at 2.04 Å (4 O), In at 2.11 Å (5 O), In at 2.20 Å (6 O), In at 2.57 Å (6 O)", "moved_from_there_Å": 0.2, "initial-state_shift_in_r²SCAN_eV": 0.69, "of_which_the_change_from_the_perfect_film_eV": 0.93, "absorption_in_the_perfect_film": {"cross-section_in_Mb_at_every_0.5_eV_from_528_eV": {"r²SCAN, whole hole": "0.00 0.00 0.00 0.00 0.02 0.07 0.18 0.34 0.55 0.83 1.00 0.91 0.73 0.65 0.65 0.64 0.71 0.86 0.90 0.91 0.85 0.69 0.57 0.51 0.43 0.34 0.28 0.26 0.23 0.21 0.22 0.27 0.31 0.30 0.29 0.30 0.34 0.35 0.36 0.40 0.45", "r²SCAN, half a hole": "0.00 0.00 0.01 0.02 0.06 0.14 0.24 0.36 0.55 0.86 1.11 0.99 0.76 0.70 0.69 0.72 0.87 1.00 1.09 1.17 1.07 0.91 0.81 0.70 0.56 0.46 0.39 0.31 0.26 0.25 0.28 0.32 0.34 0.33 0.34 0.36 0.37 0.38 0.40 0.44 0.47", "LAK, whole hole": "0.00 0.00 0.00 0.00 0.02 0.07 0.18 0.34 0.55 0.82 0.97 0.90 0.73 0.64 0.64 0.63 0.70 0.85 0.88 0.87 0.79 0.64 0.54 0.48 0.40 0.32 0.27 0.24 0.22 0.20 0.22 0.26 0.30 0.30 0.28 0.30 0.33 0.34 0.36 0.40 0.46"}, "peaks_in_eV_(and_Mb)": {"r²SCAN, whole hole": "533.0 (1.00), 537.5 (0.91)", "r²SCAN, half a hole": "533.1 (1.12), 537.5 (1.17)", "LAK, whole hole": "533.0 (0.98), 536.8 (0.88)"}, "edge_eV": {"r²SCAN, whole hole": 531.24, "r²SCAN, half a hole": 531.05, "LAK, whole hole": 531.22}, "mean_energy_eV": {"r²SCAN, whole hole": 537.93, "r²SCAN, half a hole": 537.99, "LAK, whole hole": 537.92}}, "absorption_with_the_defect": {"cross-section_in_Mb_at_every_0.5_eV_from_528_eV": {"r²SCAN, whole hole": "0.00 0.00 0.00 0.00 0.00 0.00 0.00 0.01 0.03 0.08 0.20 0.35 0.54 0.75 0.87 1.03 1.22 1.23 1.09 0.94 0.94 1.00 1.00 0.95 0.78 0.57 0.48 0.48 0.48 0.42 0.33 0.26 0.22 0.21 0.21 0.22 0.23 0.25 0.29 0.34 0.38", "r²SCAN, half a hole": "0.00 0.00 0.00 0.00 0.00 0.00 0.01 0.02 0.06 0.13 0.22 0.33 0.52 0.74 0.75 0.64 0.66 0.80 0.93 0.97 1.07 1.21 1.38 1.44 1.16 0.88 0.77 0.76 0.73 0.62 0.45 0.34 0.28 0.26 0.26 0.27 0.27 0.29 0.33 0.37 0.40", "LAK, whole hole": "0.00 0.00 0.00 0.00 0.00 0.00 0.00 0.01 0.03 0.07 0.17 0.32 0.49 0.73 0.94 1.17 1.33 1.25 1.05 0.85 0.86 0.93 0.94 0.90 0.79 0.59 0.46 0.45 0.46 0.43 0.34 0.27 0.23 0.21 0.21 0.22 0.23 0.25 0.27 0.32 0.37"}, "peaks_in_eV_(and_Mb)": {"r²SCAN, whole hole": "536.2 (1.25), 538.8 (1.01)", "r²SCAN, half a hole": "534.7 (0.77), 539.3 (1.46)", "LAK, whole hole": "536.0 (1.34), 538.9 (0.95)"}, "edge_eV": {"r²SCAN, whole hole": 533.18, "r²SCAN, half a hole": 533.16, "LAK, whole hole": 533.28}, "mean_energy_eV": {"r²SCAN, whole hole": 538.8, "r²SCAN, half a hole": 539.37, "LAK, whole hole": 538.78}}, "change_from_the_perfect_film_eV": {"edge": {"r²SCAN, whole hole": 1.94, "r²SCAN, half a hole": 2.11, "LAK, whole hole": 2.06}, "mean energy": {"r²SCAN, whole hole": 0.86, "r²SCAN, half a hole": 1.38, "LAK, whole hole": 0.86}}, "run_times": ["r²SCAN ground state, with core levels and field gradients, in VASP, 2 runs (168 to 169 atoms): 731 to 929 s each on 16 vCPUs (AMD EPYC).", "r²SCAN single point with a core hole, and its absorption at that density, in VASP, 2 runs (168 to 169 atoms): 1,558 to 1,769 s each on 16 vCPUs (AMD EPYC).", "r²SCAN single point with half a core hole, and its absorption at that density, in VASP, 2 runs (168 to 169 atoms): 2,015 to 2,115 s each on 16 vCPUs (AMD EPYC, Intel Xeon).", "LAK single point with a core hole, and its absorption at that density, in VASP, 2 runs (168 to 169 atoms): 2,145 to 2,308 s each on 16 vCPUs (AMD EPYC).", "LAK ground state, with core levels and field gradients, in VASP, 2 runs (168 to 169 atoms): 546 to 657 s each on 16 vCPUs (AMD EPYC, Intel Xeon)."]}